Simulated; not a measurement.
{"formula": "Ni3RuGe2", "space_group": "Pmc2_1", "property": "electric field gradients and quadrupole couplings", "method": {"name": "r²SCAN", "program": "our DFT code", "known_error": "In our tests on 74 crystals, 83 quadrupole couplings of various elements lay typically 10% from the measured ones, and within 25% four times in five, though small ones can be far off."}, "notes": ["The gradients are for atoms at rest. Vzz is the tensor's principal value of largest size. A coupling is the size of eQVzz/h, for the isotope's tabulated quadrupole moment Q (Stone, IAEA, INDC(NDS)-0833, 2021). A site's number counts its element's sites in the structure's order."], "caution": "Some of these results are doubtful; see the notes after them.", "values": {"sites": {"Ni1": {"Vzz_1e21_V_per_m2": 2.49, "asymmetry": 0.69, "isotope": "61Ni", "quadrupole_coupling_size_MHz": 9.77, "highest_NQR_line_MHz": 5.26}, "Ni2": {"Vzz_1e21_V_per_m2": -2.02, "asymmetry": 0.14, "isotope": "61Ni", "quadrupole_coupling_size_MHz": 7.9, "highest_NQR_line_MHz": 3.96}, "Ni3": {"Vzz_1e21_V_per_m2": 1.34, "asymmetry": 0.2, "isotope": "61Ni", "quadrupole_coupling_size_MHz": 5.27, "highest_NQR_line_MHz": 2.65}, "Ru": {"Vzz_1e21_V_per_m2": -1.98, "asymmetry": 0.93, "isotope": "101Ru", "quadrupole_coupling_size_MHz": 22.0, "highest_NQR_line_MHz": 5.88}, "Ge1": {"Vzz_1e21_V_per_m2": 4.51, "asymmetry": 0.87, "Vzz_axis": "at 57° to its shortest bond (to Ni)", "isotope": "73Ge", "quadrupole_coupling_size_MHz": 21.4, "highest_NQR_line_MHz": 3.34}, "Ge2": {"Vzz_1e21_V_per_m2": 5.22, "asymmetry": 0.84, "Vzz_axis": "at 86° to its shortest bond (to Ni)", "isotope": "73Ge", "quadrupole_coupling_size_MHz": 24.7, "highest_NQR_line_MHz": 3.87}}}, "structure": {"cell": {"a": 3.726, "b": 7.127, "c": 5.549}, "sites": [["Ni", "2a", 0, 0.0571, 0], ["Ni", "2a", 0, 0.308, 0.3893], ["Ni", "2b", 0.5, 0.183, 0.6937], ["Ru", "2b", 0.5, 0.4446, 0.0784], ["Ge", "2a", 0, 0.3644, 0.8038], ["Ge", "2b", 0.5, 0.1307, 0.2762]], "relaxed_in": "r²SCAN", "starting_structure": "a calculated one from the Alexandria database"}, "ground_state": {"method": "r²SCAN", "program": "our DFT code", "energy_above_hull_meV_per_atom": 16, "magnetic_order": "none"}, "notes_on_the_results": {"notes": ["By Löwdin's projections, Ge1's p orbital along the axis of Vzz holds 1.00 electrons, and the two across it 1.03 each on average; Ge2's p orbital along the axis of Vzz holds 1.00 electrons, and the two across it 1.08 each on average. These counts move charge from anions to cations, so they compare only between sites with like neighbours, and to about 0.03 electron. In our tests an imbalance of under 0.2 electron followed the gradient poorly.", "The gradient at Ni1, Ni2 and Ni3 is less sure than the known error says. In our repeats of gradients over 0.3 × 10²¹ V/m² that passed our other checks, our DFT code's and VASP's sizes differed by over a quarter at 17 of 48 sites of Ni and 12 of 44 of Ir, against 4% of all others.", "At Ni1, Ni2, Ni3 and Ru, a coarser mesh of k-points may change the gradient by up to a quarter, or by 0.04 × 10²¹ V/m² where it is small.", "Where the asymmetry is near 1, Vzz's sign and axis say little."]}, "run_times": {"this_property": ["Our DFT code, r²SCAN single point with electric field gradients (12 atoms, 1,260 k-points): 53 s on 16 vCPUs (AMD EPYC).", "Our DFT code, r²SCAN single point with electric field gradients (12 atoms, 600 k-points): 1.7 min on 4 vCPUs (AMD EPYC).", "Our DFT code, r²SCAN single point (12 atoms, 600 k-points): 76 s on 4 vCPUs (AMD EPYC).", "Together these used 26 vCPU-minutes."]}}